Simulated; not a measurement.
{"defect": "interstitial H", "place": "2.7 Å into the amorphous Al₂O₃ from interface 2, ZnO(11-20) over amorphous Al₂O₃", "stack": "amorphous Al₂O₃ on ZnO(11-20)", "series": ["interstitial H in a stack of amorphous Al₂O₃ on ZnO(11-20), by its depth at interface 2, ZnO(11-20) over amorphous Al₂O₃"], "model": "The clean cell has 253 atoms and is 11.2 × 10.4 Å in the plane. It repeats 13 Å of ZnO and 12 Å of amorphous Al₂O₃, with no vacuum. The periodic stack has 13 Å of ZnO(11-20), at its own lattice, and 12 Å of amorphous Al₂O₃, with two abrupt interfaces and no hydrogen. The glass was melted and quenched between the crystal's faces, with springs to keep the crystal whole, on the learned potential NEP89, and then annealed on the learned potential PET-MAD, while a restraint kept the layers from polarising along the normal. This one was chosen from 8 that r²SCAN relaxed, by their energies, gaps, built-in fields and odd coordinations. r²SCAN aged it by keeping whichever of 210 local disturbances lowered it without ordering the glass further, and relaxed its atoms and its period. One that lowered it by 0.3 eV, at rough settings, wasn't kept. It is one model of many possible local structures. The disorder of so small a cell leaves a built-in field of about 0.7 V/nm in the film, in HSE06, which shifts its levels with depth.", "method": "Plane-wave PAW DFT in our DFT code, with waves that fade out about a cutoff of 510 eV and end at 561, the one k-point (¼, ¼, ¼) and 0.01 eV of Gaussian smearing. The meta-GGA r²SCAN and the screened hybrid HSE06 each relaxed all the atoms, at a fixed lattice. The learned potential PET-MAD, which knows no charge, relaxed 74 starts near this site and proposed 32 forms. Rough neutral single points, and then the relaxed states' orbitals, suggested which charges could be stable with the Fermi level between about -0.5 and 4.1 eV on HSE06's scale below. No charge past ±4 was tried, nor past ±2 in a cell that differs from the clean one only by an O atom or an added H. r²SCAN relaxed the likeliest forms, and some that were built by rule, with the charge +1, 0 or −1. In each charge that it held, it also relaxed any new form among the lowest two that another learned potential found from those forms and 32 or more distortions. That search had two rounds, whose starts and forms are counted together, repeats included. The second had more and other distortions, and handed up to twice as many forms to r²SCAN. HSE06 relaxed the lowest of them and further starts, with the charge +1, 0 or −1. Each charge's lowest state was then solved again, in every functional, with a free spin and a search for lower electronic states. A charge counts only if it stays at the defect. Its periodic images are removed by this study's own solution of Komsa and Pasquarello's model, with a Gaussian charge and a fitted dipole between layers of calculated permittivity, lined up at the far atoms. As a check, HSE06 relaxed each state again in a cell of twice the area, without that search. A layer's band edges are calculated apart, in the same functional on a k-mesh, and lined up by the potential at its inner atoms. They are the bulk material's, and lack a thin layer's confinement, though a monolayer's are those of the lone sheet. A crystal's have r²SCAN's shift from spin–orbit coupling, which nothing else has, and a glass's lie in the tails of its bands. No energy has vibrations or temperature.", "known_errors": "Against 10 measured levels of dangling bonds at Si and SiC under SiO₂, HSE06 was 0.58 eV off on average (28% of the gap). That failed our check, as it did no better between like cases than predicting no change. On Si its +1/0 levels were on average 0.31 eV too low (28%), and its 0/−1 levels 0.13 eV too high (12%). On SiC those of a C adatom over a second-layer C, which may not be the measured centre, were 2.01 eV too high (62%). Against 46 measured levels of main-group defects in bulk crystals, placed in the middle of such stacks' channels, HSE06 gave a value for 43, and was 0.13 eV off on average (7% of the gap). That missed our marks, but beat predicting no change between like cases. Against 24 measured levels of transition metals placed likewise, HSE06 was 0.18 eV off on average (13% of the gap). That passed our check. Against 9 measured levels in insulators, which are less surely assigned, HSE06 gave a value for 7, and was 0.54 eV off on average (8% of the insulator's calculated gap), mostly too low. That missed our marks, but beat predicting no change between like cases. Against 36 measured valence offsets at insulators, HSE06 was 0.73 eV off on average (36% of their size), mostly too low. That missed our marks, but beat predicting no change between like cases. HSE06's isotropic hyperfine couplings were a median of 22% from 9 measured ones. That missed our marks, but beat predicting no change between like cases. This stack's HSE06 barrier for holes from ZnO into amorphous Al₂O₃, as a mean over its interfaces, is 0.93 eV (85%) under the median of 2 laboratories' measurements. A 4×4 k-mesh moved r²SCAN's formation energies of seven defects by up to 0.03 eV (about 1%) in a stack on Si that is 12 Å wide, and a Si vacancy's by 0.18 eV (about 5%) in one of 11 Å. The search for forms had one round unless the method says two, and it can miss a lower one, above all in a glass. After one round, a harder search put some charge over 0.1 eV lower in r²SCAN in 18 of 70 random defects, by 0.55 eV on average (19% of those formation energies) and up to 1.3. After two, a third round did so in 8 of 50 others, by 0.47 eV on average (23% of those formation energies) and up to 1.0. A state with fewer than two unpaired electrons had our DFT code's light search for lower electronic states, and its standard one lowered none of 180 such states. In 139 defects, VASP's r²SCAN levels on the same structures differed by 0.02 eV on average (0.8% of the first layer's HSE06 gap).", "notes": ["The defect may have further levels in its own layer's wider gap, since a charge whose orbital lies in the bands of ZnO can't be kept on it here.", "At a level outside the gap of ZnO, one of the two charges would in time give its carrier to those bands. It stays at the defect here, since this thin cell's gap is wider or its own atoms hold it."], "conventions": "Edges, levels and orbitals count from each functional's own valence edge of ZnO, where that layer comes nearest to the defect. A formation energy has the Fermi level there, and exchanges atoms with H₂ molecules. Atoms keep their numbers in the clean stack. The near atoms' places count from the defect's centre, with z across the layers. Each is at its periodic image nearest that, so a bond may cross the cell's edge. An IAO charge is an atom's charge in our DFT code's intrinsic atomic orbitals. A distortion includes any shift of whole layers against each other, which so small a cell can exaggerate.", "band_edges_eV": {"HSE06": {"ZnO": {"valence": 0.0, "conduction": 2.52}, "amorphous Al₂O₃": {"valence": -0.43, "conduction": 5.01}}, "HISS": {"ZnO": {"valence": 0.0, "conduction": 3.44}, "amorphous Al₂O₃": {"valence": -0.52, "conduction": 5.99}}, "TASK": {"ZnO": {"valence": 0.0, "conduction": 2.21}, "amorphous Al₂O₃": {"valence": -0.62, "conduction": 5.5}}, "r²SCAN": {"ZnO": {"valence": 0.0, "conduction": 1.24}, "amorphous Al₂O₃": {"valence": -0.52, "conduction": 3.85}}, "G₀W₀ from HSE06, in the bulk crystal, on HSE06's scale, with no like correction to the defect's levels": {"known_error": "G₀W₀'s edges aren't shown to be better than the hybrids'. It has no vertex terms or vibrations, its gap of Si is 1.41 eV, or 26% over the 1.12 measured at room temperature, and a start from r²SCAN made seven crystals' gaps 6 to 15% narrower.", "ZnO": {"valence": -1.18, "conduction": 2.63}}}, "lowest held charges as the Fermi level rises through the gap of ZnO": {"HSE06": ["+1"], "HISS": ["+1"], "TASK": ["+1"], "r²SCAN": ["+1"]}, "charge_transition_levels": [{"charges": "+1/0", "eV": {"HSE06": 5.49, "HISS": 6.16, "TASK": 4.69, "r²SCAN": 4.29}, "against ZnO": {"over the conduction edge": ["HSE06", "HISS", "TASK", "r²SCAN"]}, "in_HSE06": {"both_charges_can_be_the_lowest": false, "mass_weighted_distortion_angstrom_root_u": 10.3, "note": "The two charges differ in their bonds, so the distortion and any relaxation energy include that rebonding, which may have a barrier.", "from the edges of ZnO, eV": {"over_valence": 5.49, "under_conduction": -2.96}, "from the edges of amorphous Al₂O₃, eV": {"over_valence": 5.92, "under_conduction": -0.48}, "eV in a cell of twice the area": 5.43}}, {"charges": "+1/−1", "eV": {"HSE06": 3.21, "HISS": 3.77, "TASK": 2.37, "r²SCAN": 2.24}, "against ZnO": {"over the conduction edge": ["HSE06", "HISS", "TASK", "r²SCAN"]}, "in_HSE06": {"both_charges_can_be_the_lowest": true, "mass_weighted_distortion_angstrom_root_u": 10.3, "note": "The two charges differ in their bonds, so the distortion and any relaxation energy include that rebonding, which may have a barrier.", "from the edges of ZnO, eV": {"over_valence": 3.21, "under_conduction": -0.69}, "from the edges of amorphous Al₂O₃, eV": {"over_valence": 3.64, "under_conduction": 1.8}, "eV in a cell of twice the area": 3.13}}, {"charges": "0/−1", "eV": {"HSE06": 0.94, "HISS": 1.37, "TASK": 0.04, "r²SCAN": 0.18}, "against ZnO": {"in the gap": ["HSE06", "HISS", "TASK", "r²SCAN"]}, "in_HSE06": {"both_charges_can_be_the_lowest": false, "mass_weighted_distortion_angstrom_root_u": 3.3, "note": "The two charges differ in their bonds, so the distortion and any relaxation energy include that rebonding, which may have a barrier.", "from the edges of ZnO, eV": {"over_valence": 0.94, "under_conduction": 1.58}, "from the edges of amorphous Al₂O₃, eV": {"over_valence": 1.37, "under_conduction": 4.07}, "at the fixed atoms of charge 0": {"vertical_level_eV": 2.49, "relaxation_energy_eV": 1.55}, "at the fixed atoms of charge −1": {"vertical_level_eV": 0.0, "relaxation_energy_eV": 0.94}, "eV in a cell of twice the area": 0.84}}], "U = E(q+1) + E(q−1) − 2E(q), in eV, by q": {"0": {"HSE06": -4.55, "HISS": -4.79, "TASK": -4.65, "r²SCAN": -4.11}}, "charge_states": [{"charge": "+1", "formation_energy_eV": {"HSE06": -3.17, "HISS": -3.69, "r²SCAN": -2.18}, "in_HSE06": {"net_spin_moment_mu_B": 0, "atoms": [{"atom": "H254", "bonds_angstrom": {"O126": 0.979}, "iao_charge": 0.38}, {"atom": "Al153", "bonds_angstrom": {"O197": 1.818, "O245": 1.836, "O226": 1.852, "O121": 1.888, "O190": 1.999}, "iao_charge": 1.22, "iao_charge_in_the_clean_stack": 1.19}, {"atom": "O231", "bonds_angstrom": {"Al162": 1.812, "Al141": 1.893, "Zn6": 2.013, "Al147": 2.201}, "bond_angles_degrees": [85.7, 94.0, 100.3, 110.1, 113.8, 151.7], "iao_charge": -0.99, "iao_charge_in_the_clean_stack": -0.98}, {"atom": "Al173", "bonds_angstrom": {"O210": 1.731, "O116": 1.748, "O181": 1.805, "O211": 1.807}, "bond_angles_degrees": [88.9, 98.7, 99.6, 113.4, 115.1, 141.3], "iao_charge": 1.37, "iao_charge_in_the_clean_stack": 1.34}, {"atom": "O201", "bonds_angstrom": {"Al174": 1.783, "Al141": 1.807, "Al138": 2.036}, "bond_angles_degrees": [93.7, 94.1, 138.8], "iao_charge": -0.93, "iao_charge_in_the_clean_stack": -0.91}], "new_bonds_angstrom": {"O126–H254": 0.98, "Al138–O201": 2.04, "Al141–O231": 1.89, "Al147–O216": 2.13, "Al162–O183": 2.01}, "broken_bonds_angstrom": {"Al153–O231": 2.99, "Al173–O201": 2.72}, "largest_move_of_a_host_atom_angstrom": {"within 5 Å": 0.77, "beyond": 0.27}, "included_correction_for_periodic_images_eV": 0.09, "near_atoms_angstrom": {"O202": [0.94, 1.22, 0.06], "Al163": [0.98, 0.02, -1.29], "Al137": [-0.63, 1.98, 0.36], "O225": [0.25, -1.5, 1.83], "O192": [-1.25, 1.07, 1.76], "Al169": [-1.34, -0.71, 1.89], "O249": [0.33, -1.63, -1.88], "O205": [-1.71, 1.64, -0.96], "O123": [0.31, 1.08, -2.53], "H254": [2.74, -0.44, 0.28], "O211": [2.69, -0.44, -1.34], "O126": [2.81, -0.03, 1.17], "O247": [-2.61, -1.52, 0.97], "Al147": [2.57, 1.81, 0.97], "Al144": [-1.45, 1.4, -2.72], "Zn3": [1.67, -0.47, 2.97], "O213": [0.77, -3.85, 0.04], "Al138": [-4.36, -1.13, 0.5], "Al173": [3.71, -1.79, -1.97], "O190": [2.7, 3.72, 1.05], "O116": [2.66, -2.37, -3.24], "Al141": [4.49, -0.32, 1.82], "O201": [4.84, -1.49, 0.49], "O231": [4.51, 1.56, 1.97], "O210": [4.89, -0.63, -2.46], "Zn6": [3.58, 2.26, 3.61], "Al162": [-4.91, 1.86, 2.09], "O181": [4.42, -3.37, -1.46], "Al174": [5.05, -3.25, 0.26], "O197": [4.3, -4.07, 1.64], "Al153": [4.38, 4.54, 1.77], "O245": [3.66, 4.26, 3.43], "O121": [-5.14, 3.81, 2.2], "O226": [5.11, 4.47, 0.07]}}, "change of HSE06's formation energy in a cell of twice the area, eV": 0.11, "higher_forms_without_the_electronic_search": {"r²SCAN": [{"eV_higher": 0.04, "net_spin_moment_mu_B": 0, "new_bonds_angstrom": {"O126–H254": 0.98, "Al141–O231": 1.93, "Al147–O216": 2.17}, "broken_bonds_angstrom": {"Al153–O231": 3.03}}, {"eV_higher": 0.23, "net_spin_moment_mu_B": 0, "new_bonds_angstrom": {"O126–H254": 1.01}, "broken_bonds_angstrom": {"Zn3–O126": 2.58}}, {"eV_higher": 0.36, "net_spin_moment_mu_B": 0, "new_bonds_angstrom": {"O126–H254": 1.0, "Al141–O231": 2.03, "Al147–O216": 2.07, "Al169–O202": 2.07}, "broken_bonds_angstrom": {"Al147–O202": 3.56, "Al153–O231": 3.06}}, {"eV_higher": 0.44, "net_spin_moment_mu_B": 0, "new_bonds_angstrom": {"Zn4–O190": 2.11, "Zn4–O216": 2.21, "Al141–O231": 1.88, "O225–H254": 0.99}, "broken_bonds_angstrom": {"Zn3–O225": 2.98, "Zn4–O228": 3.47, "Al147–O231": 2.58, "Al153–O190": 2.88, "Al153–O231": 3.13}}, {"eV_higher": 0.55, "net_spin_moment_mu_B": 0, "new_bonds_angstrom": {"Al138–O201": 2.05, "Al141–O231": 1.92, "Al162–O183": 1.98, "O225–H254": 1.0}, "broken_bonds_angstrom": {"Zn3–O225": 2.91, "Al153–O231": 2.97, "Al173–O201": 2.62}}]}}, {"charge": "0", "formation_energy_eV": {"HSE06": 2.32, "HISS": 2.47, "r²SCAN": 2.11}, "in_HSE06": {"net_spin_moment_mu_B": 1, "atoms": [{"atom": "H254", "bonds_angstrom": {"Al163": 1.59}, "iao_charge": -0.25}, {"atom": "O126", "bonds_angstrom": {"Al147": 1.843, "Al141": 1.865}, "bond_angles_degrees": [103.7], "iao_charge": -0.58, "iao_charge_in_the_clean_stack": -1.01}, {"atom": "Zn3", "bonds_angstrom": {"O216": 1.956, "O225": 1.988, "O112": 2.078, "O208": 2.162}, "bond_angles_degrees": [93.3, 100.3, 101.2, 104.5, 121.0, 131.1], "iao_charge": 1.5, "iao_charge_in_the_clean_stack": 1.51}, {"atom": "Al153", "bonds_angstrom": {"O197": 1.777, "O190": 1.813, "O121": 1.837, "O245": 1.855, "O226": 1.971}, "iao_charge": 1.21, "iao_charge_in_the_clean_stack": 1.19}, {"atom": "O231", "bonds_angstrom": {"Al162": 1.809, "Al147": 1.958, "Al141": 2.001, "Zn6": 2.068}, "bond_angles_degrees": [92.9, 94.9, 105.4, 107.4, 117.4, 139.7], "iao_charge": -0.97, "iao_charge_in_the_clean_stack": -0.98}, {"atom": "Al163", "bonds_angstrom": {"H254": 1.59, "O211": 1.771, "O249": 1.788, "O123": 1.795}, "bond_angles_degrees": [103.0, 105.8, 106.0, 107.4, 108.5, 124.3], "iao_charge": 1.21, "iao_charge_in_the_clean_stack": 1.38}, {"atom": "O202", "bonds_angstrom": {"Al147": 1.788, "Al137": 1.792, "Al166": 1.835}, "bond_angles_degrees": [100.0, 100.3, 155.5], "iao_charge": -0.92, "iao_charge_in_the_clean_stack": -0.89}, {"atom": "Al166", "bonds_angstrom": {"O182": 1.832, "O202": 1.835, "O242": 1.889, "O125": 1.94, "O190": 1.984}, "iao_charge": 1.34, "iao_charge_in_the_clean_stack": 1.32}], "new_bonds_angstrom": {"Al141–O231": 2.0, "Al156–O190": 2.11, "Al163–H254": 1.59, "Al166–O202": 1.83}, "broken_bonds_angstrom": {"Zn3–O126": 2.41, "Al153–O231": 3.13, "Al163–O202": 2.99, "Al166–O213": 2.92}, "largest_move_of_a_host_atom_angstrom": {"within 5 Å": 1.03, "beyond": 0.78}, "hirshfeld_spins": {"O126": 0.67, "O211": 0.18}, "hyperfine_couplings_MHz": [{"atom": "O126", "isotope": "O-17", "isotropic": -65.1, "principal_values": [-295.8, 49.9, 50.5]}, {"atom": "O211", "isotope": "O-17", "isotropic": -50.7, "principal_values": [-118.0, -17.2, -16.8]}, {"atom": "O216", "isotope": "O-17", "isotropic": -12.7, "principal_values": [-28.3, -5.0, -4.7]}, {"atom": "Al141", "isotope": "Al-27", "isotropic": -21.6, "principal_values": [-22.9, -22.8, -19.2]}], "localised_orbitals": [{"eV": 1.88, "spin": "down", "filling": 0.0, "share_on_the_near_atoms": 0.84, "largest_shares": {"O126": 0.62, "O211": 0.17}}], "included_correction_for_periodic_images_eV": 0.0, "near_atoms_angstrom": {"H254": [0.0, 0.0, 0.0], "Al163": [0.88, -0.2, -1.31], "Al137": [-0.59, 1.99, 0.34], "Al169": [-1.25, -0.69, 1.89], "O192": [-1.21, 1.09, 1.77], "O202": [1.18, 2.27, 0.35], "O205": [-1.72, 1.68, -0.98], "O225": [0.27, -1.54, 2.1], "O249": [0.28, -1.7, -2.08], "O123": [0.36, 1.08, -2.45], "O126": [2.64, 0.1, 1.0], "O211": [2.65, -0.28, -1.31], "O247": [-2.49, -1.54, 0.95], "Al144": [-1.4, 1.41, -2.7], "Zn3": [1.62, -0.48, 3.1], "O213": [0.77, -3.45, 0.03], "Al147": [2.88, 1.91, 0.77], "O125": [-0.7, 3.79, 0.33], "O216": [1.82, 1.46, 3.32], "Al166": [1.21, 4.1, 0.38], "Al141": [4.31, -0.5, 1.58], "O190": [3.07, 3.76, 1.0], "O208": [3.69, -1.09, 3.17], "O231": [4.43, 1.48, 1.89], "O112": [0.85, -1.01, 4.95], "O242": [2.19, 4.54, -1.18], "O182": [0.66, 5.05, 1.85], "Zn6": [3.53, 2.22, 3.6], "Al162": [-5.01, 1.84, 2.01], "O197": [4.4, -4.04, 1.77], "O245": [3.65, 4.22, 3.47], "Al153": [4.44, 4.6, 1.83], "O121": [-5.17, 3.76, 2.17], "O226": [5.24, 4.79, 0.04]}}, "change of HSE06's formation energy in a cell of twice the area, eV": 0.05}, {"charge": "−1", "formation_energy_eV": {"HSE06": 3.26, "HISS": 3.85, "r²SCAN": 2.29}, "in_HSE06": {"net_spin_moment_mu_B": 0, "atoms": [{"atom": "H254", "bonds_angstrom": {"Al163": 1.594}, "iao_charge": -0.25}, {"atom": "Al153", "bonds_angstrom": {"O197": 1.788, "O190": 1.824, "O121": 1.851, "O245": 1.857, "O226": 1.944}, "iao_charge": 1.21, "iao_charge_in_the_clean_stack": 1.19}, {"atom": "O231", "bonds_angstrom": {"Al162": 1.777, "Al147": 1.996, "Al141": 2.027, "Zn6": 2.032}, "bond_angles_degrees": [87.8, 92.4, 106.6, 110.9, 114.3, 143.2], "iao_charge": -0.98, "iao_charge_in_the_clean_stack": -0.98}, {"atom": "Al163", "bonds_angstrom": {"H254": 1.594, "O211": 1.744, "O249": 1.808, "O123": 1.813}, "bond_angles_degrees": [101.3, 103.9, 104.6, 104.8, 105.6, 132.7], "iao_charge": 1.21, "iao_charge_in_the_clean_stack": 1.38}, {"atom": "O202", "bonds_angstrom": {"Al137": 1.781, "Al147": 1.802, "Al166": 1.826}, "bond_angles_degrees": [100.6, 101.2, 152.7], "iao_charge": -0.92, "iao_charge_in_the_clean_stack": -0.89}, {"atom": "Al166", "bonds_angstrom": {"O202": 1.826, "O182": 1.837, "O242": 1.898, "O190": 1.952, "O125": 1.957}, "iao_charge": 1.34, "iao_charge_in_the_clean_stack": 1.32}, {"atom": "O213", "bonds_angstrom": {"Al129": 1.699, "Al161": 1.738}, "bond_angles_degrees": [136.5], "iao_charge": -0.96, "iao_charge_in_the_clean_stack": -0.9}], "new_bonds_angstrom": {"Al141–O231": 2.03, "Al156–O190": 2.1, "Al163–H254": 1.59, "Al166–O202": 1.83}, "broken_bonds_angstrom": {"Al153–O231": 3.05, "Al163–O202": 2.95, "Al166–O213": 2.96}, "largest_move_of_a_host_atom_angstrom": {"within 5 Å": 1.0, "beyond": 0.74}, "localised_orbitals": [{"eV": 0.43, "spin": "both", "filling": 1.0, "share_on_the_near_atoms": 0.6, "largest_shares": {"O126": 0.43, "O216": 0.16, "O211": 0.08}}], "included_correction_for_periodic_images_eV": 0.13, "near_atoms_angstrom": {"H254": [-0.01, -0.02, -0.02], "Al163": [0.92, -0.21, -1.3], "Al137": [-0.6, 1.97, 0.33], "Al169": [-1.27, -0.7, 1.89], "O192": [-1.21, 1.08, 1.77], "O202": [1.16, 2.24, 0.32], "O205": [-1.72, 1.67, -0.99], "O225": [0.24, -1.56, 2.11], "O123": [0.36, 1.06, -2.46], "O249": [0.28, -1.71, -2.08], "O126": [2.62, 0.12, 1.17], "O211": [2.65, -0.3, -1.5], "O247": [-2.51, -1.54, 0.95], "Zn3": [1.64, -0.33, 2.88], "Al144": [-1.39, 1.4, -2.7], "Al147": [2.85, 1.82, 0.79], "O213": [0.77, -3.46, 0.03], "Al129": [-0.19, -3.27, -1.35], "Al161": [0.54, -3.34, 1.75], "O125": [-0.71, 3.77, 0.34], "Al166": [1.22, 4.07, 0.39], "Al141": [4.24, -0.46, 1.6], "O190": [3.04, 3.73, 1.0], "O231": [4.47, 1.53, 1.93], "O242": [2.18, 4.51, -1.19], "O182": [0.65, 5.03, 1.84], "Zn6": [3.53, 2.22, 3.59], "Al162": [-4.99, 1.83, 2.01], "O197": [4.4, -4.06, 1.74], "O245": [3.66, 4.24, 3.46], "Al153": [4.44, 4.58, 1.81], "O121": [-5.14, 3.77, 2.17], "O226": [5.23, 4.7, 0.04]}}, "change of HSE06's formation energy in a cell of twice the area, eV": -0.05, "higher_forms_without_the_electronic_search": {"HSE06": [{"eV_higher": 0.05, "net_spin_moment_mu_B": 0, "new_bonds_angstrom": {"Al163–H254": 1.7}}], "r²SCAN": [{"eV_higher": 1.22, "net_spin_moment_mu_B": 0, "new_bonds_angstrom": {"Al138–O201": 1.9, "Al162–O183": 1.96, "Al173–H254": 1.64}, "broken_bonds_angstrom": {"Al173–O201": 2.61}}, {"eV_higher": 1.31, "net_spin_moment_mu_B": 0, "new_bonds_angstrom": {"Al161–H254": 1.68}}, {"eV_higher": 1.46, "net_spin_moment_mu_B": 0, "new_bonds_angstrom": {"Al141–H254": 1.68, "Al161–H254": 1.92, "Al162–O183": 1.86}, "broken_bonds_angstrom": {"O121–Al162": 2.32, "Al141–O183": 2.88}}]}}], "agreement_of_the_functionals": {"formation_energies_of_one_sign": "3 of 3"}, "run_times": ["r²SCAN relaxation in our DFT code (253 atoms): 73 s on 16 vCPUs (AMD EPYC).", "search of the defect's forms with the learned potential PET-MAD, 2 runs (254 atoms): 503 to 542 s each on 16 vCPUs (AMD EPYC).", "r²SCAN single point with a search for lower states in our DFT code (253 atoms): 106 s on 16 vCPUs (AMD EPYC).", "r²SCAN rough single points on the proposed forms in our DFT code, 4 runs (254 atoms): 130 to 240 s each on 16 vCPUs (AMD EPYC 9755, Intel Xeon Platinum 8124M).", "r²SCAN relaxation in our DFT code, 31 runs (253 to 254 atoms): 11 to 18 s each on one H100.", "relaxations with a learned potential, and not DFT, 6 runs (254 atoms): 10 to 22 s each on one shared H100.", "r²SCAN single point with a search for lower states in our DFT code, 3 runs (254 atoms): 11 to 15 s each on one H100.", "HSE06 relaxation in our DFT code (253 atoms): 286 s on 16 vCPUs (AMD EPYC).", "HSE06 single point with a search for lower states in our DFT code (253 atoms): 45 s on one H200.", "HSE06 relaxation in our DFT code, 8 runs (254 to 507 atoms): 15 to 77 s each on one H100.", "HSE06 single point with a search for lower states in our DFT code, 5 runs (254 atoms): 35 to 82 s each on one H100.", "HISS single point with a search for lower states in our DFT code, 3 runs (254 atoms): 48 to 55 s each on one H100.", "HISS single point with a search for lower states in our DFT code (253 atoms): 56 s on one H200.", "TASK single point with a search for lower states in our DFT code, 3 runs (254 atoms): 12 to 13 s each on one H100.", "TASK single point with a search for lower states in our DFT code (253 atoms): 144 s on 16 vCPUs (AMD EPYC).", "HSE06 relaxation in our DFT code (506 atoms): 1,159 s on 60 vCPUs (Intel Xeon)."]}